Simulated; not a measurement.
{"formula": "CaFe4Sb12", "space_group": "Im-3", "property": "sound speeds, the Debye temperature, and rough estimates of the thermal conductivity", "method": {"name": "Christoffel's equation for sound, starting from the crystal as relaxed in r²SCAN+D3", "program": "dft", "run_in": "r²SCAN+D3", "by_quantity": ["Debye temperature, longitudinal speed of sound, transverse speed of sound: r²SCAN+D3, from the elastic constants"], "in_general": "The elastic constants, from strained cells in the ground state's own method, give the speeds and the Debye temperature. Cahill's model gives the conductivity of a glass, and Slack's formula a rough one for the crystal, with no scattering calculated and the anharmonicity guessed from Poisson's ratio. In our test on 51 measured crystals, with r²SCAN's elastic constants, Slack's was typically off by a factor of 2.6, either way. The ground state's own program gives the stresses. Our own scripts fit the elastic constants to them, and apply the published formulas."}, "values": {"longitudinal_sound_speed_of_a_polycrystal_in_km/s": 4.56, "shear_sound_speed_of_a_polycrystal_in_km/s": 2.76, "Debye_mean_of_the_sound_speeds_in_km/s": 3.03, "highest_sound_speed_in_any_direction_in_km/s": 4.99, "lowest_sound_speed_in_any_direction_in_km/s": 2.46, "acoustic_impedance_of_a_polycrystal_in_MRayl": 34.3, "Debye_temperature_from_the_elastic_constants_in_K": 320, "least_lattice_thermal_conductivity_at_300_K_by_Cahill's_model_in_W/(m_K)": 0.66, "lattice_thermal_conductivity_at_300_K_by_Slack's_formula_in_W/(m_K)": null}, "structure": {"cell": {"a": 9.133}, "sites": [["Ca", "2a", 0, 0, 0], ["Fe", "8c", 0.25, 0.25, 0.25], ["Sb", "24g", 0, 0.1601, 0.3363]], "relaxed_in": "r²SCAN+D3", "starting_structure": "a calculated one from the Materials Project"}, "notes_on_the_results": {"notes": ["Sound, from the elastic constants by the DFT code's r²SCAN+D3: in a polycrystal 4.56 km/s lengthwise and 2.76 in shear, from a bulk modulus of 79.9 GPa, a shear modulus of 57.3 GPa and a density of 7.52 g/cm³. Its acoustic impedance is 34.3 MRayl.", "The three waves' speeds in km/s are 4.99, 2.46 and 2.46 along a. Over all directions they range from 2.46 to 4.99.", "Debye temperature: 320 K, from a mean speed of 3.03 km/s, which is over the single crystal's directions and weights the slowest waves most.", "Cahill's model gives 0.66 W/(m K) at 300 K for the conductivity that its lattice would have as a glass, which is roughly the least that it could have.", "In r²SCAN+D3 it is a metal, whose electrons carry and scatter heat, so Slack's estimate is left out."]}, "run_times": {"this_calculation": ["r²SCAN+D3 relaxation in a fixed cell for the elastic constants, 2 runs (34 atoms, 7×7×7 k-mesh, spin-polarised, 5 steps): 13 to 31 min each on 32 vCPUs.", "r²SCAN+D3 relaxation in a fixed cell for the elastic constants (34 atoms, 7×7×7 k-mesh, spin-polarised, 3 steps): 5.3 min on 16 vCPUs (AMD EPYC).", "Together these used 25 vCPU-hours."]}}